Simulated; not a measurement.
{"formula": "KNaCuSi4O10", "space_group": "P-1", "property": "electric field gradients and quadrupole couplings", "method": {"name": "r²SCAN+U (U = 3 eV on Cu)", "program": "dft", "known_error": "In our tests on 74 crystals, none a known magnet or with a U, 83 quadrupole couplings lay typically 10% from the measured ones, but small ones can be far off, and in four salts with nearly degenerate d orbitals Fe's Mössbauer splittings were mostly 1.6 to 3 times too large."}, "notes": ["The gradients are for atoms at rest. Vzz is the tensor's principal value of largest size. A coupling is the size of eQVzz/h, for the isotope's tabulated quadrupole moment Q (Stone, IAEA, INDC(NDS)-0833, 2021). A site's number counts its element's sites in the structure's order.", "The gradients are those of the magnetic state, whose order, uneven filling of the orbitals or slight distortion can give a site a gradient or an asymmetry that the structure's symmetry forbids. Where it makes a site's atoms differ, the largest is given. An NQR line leaves out the hyperfine field of that order, which would split it.", "The remaining notes are on the crystal's structure and ground state.", "In our tests on ten oxides and oxychlorides of divalent Cu, the gap in r²SCAN with a U missed measured ones by 0.4 eV on average, and was from 1.0 too narrow to 0.4 too wide.", "r²SCAN+U can choose the wrong magnetic order, or give one to a crystal that really has none."], "caution": "Some of these results are doubtful; see the notes after them.", "values": {"sites": {"K": {"Vzz_1e21_V_per_m2": 2.67, "asymmetry": 0.95, "isotope": "39K", "quadrupole_coupling_size_MHz": 3.89, "highest_NQR_line_MHz": 2.21}, "Na": {"Vzz_1e21_V_per_m2": -1.51, "asymmetry": 0.47, "isotope": "23Na", "quadrupole_coupling_size_MHz": 3.8, "highest_NQR_line_MHz": 1.97}, "Cu": {"Vzz_1e21_V_per_m2": -15.0, "asymmetry": 0.17, "Vzz_axis": "at 85° to its shortest bond (to O)", "isotope": "63Cu", "quadrupole_coupling_size_MHz": 79.5, "highest_NQR_line_MHz": 40.0}, "Si1": {"Vzz_1e21_V_per_m2": -3.43, "asymmetry": 0.11}, "Si2": {"Vzz_1e21_V_per_m2": -3.45, "asymmetry": 0.13}, "Si3": {"Vzz_1e21_V_per_m2": -3.31, "asymmetry": 0.2}, "Si4": {"Vzz_1e21_V_per_m2": -3.67, "asymmetry": 0.16}, "O1": {"Vzz_1e21_V_per_m2": 5.8, "asymmetry": 0.58, "isotope": "17O", "quadrupole_coupling_size_MHz": 3.59, "highest_NQR_line_MHz": 1.02}, "O2": {"Vzz_1e21_V_per_m2": 7.32, "asymmetry": 0.43, "isotope": "17O", "quadrupole_coupling_size_MHz": 4.53, "highest_NQR_line_MHz": 1.32}, "O3": {"Vzz_1e21_V_per_m2": 7.59, "asymmetry": 0.55, "isotope": "17O", "quadrupole_coupling_size_MHz": 4.7, "highest_NQR_line_MHz": 1.34}, "O4": {"Vzz_1e21_V_per_m2": 5.73, "asymmetry": 0.75, "isotope": "17O", "quadrupole_coupling_size_MHz": 3.55, "highest_NQR_line_MHz": 0.978}, "O5": {"Vzz_1e21_V_per_m2": 9.34, "asymmetry": 0.03, "isotope": "17O", "quadrupole_coupling_size_MHz": 5.78, "highest_NQR_line_MHz": 1.73}, "O6": {"Vzz_1e21_V_per_m2": 7.91, "asymmetry": 0.37, "isotope": "17O", "quadrupole_coupling_size_MHz": 4.9, "highest_NQR_line_MHz": 1.43}, "O7": {"Vzz_1e21_V_per_m2": 8.95, "asymmetry": 0.11, "isotope": "17O", "quadrupole_coupling_size_MHz": 5.54, "highest_NQR_line_MHz": 1.66}, "O8": {"Vzz_1e21_V_per_m2": -5.74, "asymmetry": 0.92, "isotope": "17O", "quadrupole_coupling_size_MHz": 3.55, "highest_NQR_line_MHz": 0.952}, "O9": {"Vzz_1e21_V_per_m2": 7.83, "asymmetry": 0.31, "isotope": "17O", "quadrupole_coupling_size_MHz": 4.85, "highest_NQR_line_MHz": 1.43}, "O10": {"Vzz_1e21_V_per_m2": 5.26, "asymmetry": 0.83, "isotope": "17O", "quadrupole_coupling_size_MHz": 3.26, "highest_NQR_line_MHz": 0.885}}}, "structure": {"cell": {"a": 6.98, "b": 7.96, "c": 9.772, "alpha": 105.39, "beta": 99.19, "gamma": 114.21}, "sites": [["K", "2i", 0.1761, 0.2946, 0.4974], ["Na", "2i", 0.1629, 0.6251, 0.908], ["Cu", "2i", 0.3353, 0.3743, 0.0869], ["Si", "2i", 0.0623, 0.8542, 0.2229], ["Si", "2i", 0.3072, 0.6748, 0.3592], ["Si", "2i", 0.3483, 0.1153, 0.778], ["Si", "2i", 0.4615, 0.7843, 0.7121], ["O", "2i", 0.0546, 0.3039, 0.942], ["O", "2i", 0.0947, 0.0658, 0.7066], ["O", "2i", 0.1285, 0.7569, 0.339], ["O", "2i", 0.2116, 0.4559, 0.2447], ["O", "2i", 0.2804, 0.0551, 0.2441], ["O", "2i", 0.3323, 0.9036, 0.7777], ["O", "2i", 0.3579, 0.6835, 0.5303], ["O", "2i", 0.4199, 0.6072, 0.7691], ["O", "2i", 0.4621, 0.1649, 0.6501], ["O", "2i", 0.4699, 0.292, 0.9348]], "relaxed_in": "r²SCAN+U (U = 3 eV on Cu)", "starting_structure": "a measured one from the Crystallography Open Database"}, "ground_state": {"method": "r²SCAN+U", "program": "dft", "energy_above_hull_meV_per_atom": 0, "magnetic_order": "ferromagnetic", "kind_of_order_is_decided_in_this_method": false}, "notes_on_the_results": {"notes": ["By Löwdin's projections, Cu's d orbitals hold 9.23 electrons, and dxy + dx²−y² − (dxz + dyz)/2 − dz² is −0.70, with z along the axis of Vzz. These counts move charge from anions to cations, so they compare only between sites with like neighbours, and to about 0.03 electron. A positive imbalance makes Vzz more positive, but uneven p orbitals, which aren't counted, often outweigh it.", "Where the asymmetry is near 1, Vzz's sign and axis say little.", "The remaining notes are on the crystal's structure and ground state.", "The magnetic order is undecided, since the lowest states are too close to rank with confidence.", "The gap depends on the order: in r²SCAN+U and on the same k-points, another state, with opposed spins and no net moment, has a gap that is 0.05 eV wider.", "The electrons with a U may settle in several states, and this is the lowest that a search found in this cell."]}, "run_times": {"this_property": ["r²SCAN+U single point with electric field gradients (34 atoms, 100 k-points, spin-polarised): 85 s on 16 vCPUs (AMD EPYC).", "r²SCAN+U single point (34 atoms, 100 k-points, spin-polarised): 83 s on 16 vCPUs (AMD EPYC).", "Together these used 45 vCPU-minutes."]}}